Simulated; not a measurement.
{"formula": "Ba3Ti2O7", "space_group": "Fmm2", "property": "electric field gradients and quadrupole couplings", "method": {"name": "r²SCAN", "program": "dft", "known_error": "In our tests on 74 crystals, 83 quadrupole couplings of various elements lay typically 10% from the measured ones, and within 25% four times in five, though small ones can be far off."}, "notes": ["The gradients are for atoms at rest. Vzz is the tensor's principal value of largest size. A coupling is the size of eQVzz/h, for the isotope's tabulated quadrupole moment Q (Stone, IAEA, INDC(NDS)-0833, 2021). A site's number counts its element's sites in the structure's order.", "The remaining notes are on the crystal's structure and ground state.", "The gap in r²SCAN is typically 20 to 30% too narrow, by our tests."], "values": {"sites": {"Ba1": {"Vzz_1e21_V_per_m2": 2.65, "asymmetry": 0.07, "isotope": "137Ba", "quadrupole_coupling_size_MHz": 15.1, "highest_NQR_line_MHz": 7.57}, "Ba2": {"Vzz_1e21_V_per_m2": -2.29, "asymmetry": 0.19, "isotope": "137Ba", "quadrupole_coupling_size_MHz": 13.1, "highest_NQR_line_MHz": 6.57}, "Ti": {"Vzz_1e21_V_per_m2": -2.78, "asymmetry": 0.34, "Vzz_axis": "along b (towards a neighbouring O)", "isotope": "49Ti", "quadrupole_coupling_size_MHz": 16.6, "highest_NQR_line_MHz": 3.52}, "O1": {"Vzz_1e21_V_per_m2": 2.5, "asymmetry": 0.07, "isotope": "17O", "quadrupole_coupling_size_MHz": 1.55, "highest_NQR_line_MHz": 0.463}, "O2": {"Vzz_1e21_V_per_m2": 0.76, "asymmetry": 0.25, "isotope": "17O", "quadrupole_coupling_size_MHz": 0.47, "highest_NQR_line_MHz": 0.139}, "O3": {"Vzz_1e21_V_per_m2": 2.28, "asymmetry": 0.52, "isotope": "17O", "quadrupole_coupling_size_MHz": 1.41, "highest_NQR_line_MHz": 0.405}}}, "structure": {"cell": {"a": 5.697, "b": 21.234, "c": 5.714}, "sites": [["Ba", "4a", 0, 0, 0], ["Ba", "8c", 0, 0.1835, 0.0014], ["Ti", "8c", 0, 0.095, 0.4882], ["O", "4a", 0, 0, 0.5147], ["O", "8c", 0, 0.1861, 0.5142], ["O", "16e", 0.245, 0.0945, 0.2659]], "relaxed_in": "r²SCAN", "starting_structure": "a calculated one from the Materials Project"}, "ground_state": {"method": "r²SCAN", "program": "dft", "energy_above_hull_meV_per_atom": 5, "magnetic_order": "none"}, "run_times": {"this_property": ["r²SCAN single point with electric field gradients (12 atoms, 243 k-points): 15 s on 4 vCPUs (AMD EPYC)."]}}